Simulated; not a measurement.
{"defect": "a vacancy of O", "passivant": "F", "place": "1.8 Å into the amorphous ZrO₂ from interface 1, amorphous ZrO₂ under amorphous Al₂O₃", "stack": "amorphous ZrO₂ on amorphous Al₂O₃", "series": ["the passivants of one O vacancy (at O50, a vacancy of O) in a stack of amorphous ZrO₂ on amorphous Al₂O₃, by the passivant", "F at the O vacancy of amorphous ZrO₂ in a stack of amorphous ZrO₂ on amorphous Al₂O₃, by its depth at interface 1, amorphous ZrO₂ under amorphous Al₂O₃"], "model": "The clean cell has 250 atoms and is 11.0 × 11.0 Å in the plane. It repeats 12 Å of amorphous ZrO₂ and 11 Å of amorphous Al₂O₃, with no vacuum. The periodic stack has 12 Å of amorphous ZrO₂ and 11 Å of amorphous Al₂O₃, with two abrupt interfaces and no hydrogen. Both glasses were melted and quenched together, with walls to keep their cations from mixing, on the learned potential NEP89, and then annealed on the learned potential PET-MAD, while a restraint kept the layers from polarising along the normal. This one was chosen from 8 that r²SCAN relaxed, by their energies, gaps, built-in fields and odd coordinations. It was made with Hf, of which Zr then replaced all. r²SCAN aged it by keeping whichever of 294 local disturbances lowered it, and relaxed its atoms and its period at a fixed area. The glass rearranged a little on that replacement, with atoms moving by up to 1.3 Å. It is one model of many possible local structures.", "method": "Plane-wave PAW DFT in our DFT code, with waves that fade out about a cutoff of 510 eV and end at 561, the one k-point (¼, ¼, ¼) and 0.01 eV of Gaussian smearing. The meta-GGA r²SCAN and the screened hybrid HSE06 each relaxed all the atoms, at a fixed lattice. The learned potential PET-MAD, which knows no charge, relaxed 40 starts of the bare defect and 44 with the passivant, and proposed their forms. Rough neutral single points, and then the relaxed states' orbitals, suggested which charges could be stable with the Fermi level between about -0.3 and 5.4 eV on HSE06's scale below. No charge past ±4 was tried, nor past ±2 in a cell that differs from the clean one only by an O atom or an added H. r²SCAN relaxed the likeliest forms, and any that were built by rule, with the charge +2, +1 or 0 when bare and +3, +2, +1, 0 or −1 with the passivant. In each charge that the bare defect or the passivated one held, it also relaxed any new form among the lowest two that another learned potential found from those forms and 32 or more distortions. For the bare and the passivated defect that search had two rounds, whose starts and forms are counted together, repeats included. The second had more and other distortions, and handed up to twice as many forms to r²SCAN. HSE06 relaxed the lowest of them, and further starts. Each charge's lowest state was then solved again with a free spin and a search for lower electronic states. A charge counts only if it stays at the defect, and its periodic images are removed by this study's own solution of Komsa and Pasquarello's model for layered dielectrics. The single points are only of the charges that HSE06 holds. So small a cell can't show a shallow level. A layer's band edges are calculated apart, in the same functional on a k-mesh, and lined up by the potential at its inner atoms. They are the bulk material's, and lack a thin layer's confinement, though a monolayer's are those of the lone sheet. A crystal's have r²SCAN's shift from spin–orbit coupling, which nothing else has, and a glass's lie in the tails of its bands. No energy has vibrations or temperature.", "known_errors": "Against 10 measured activation energies of H₂'s reaction with dangling bonds and of the H's loss, with zero-point terms, HSE06 was 0.35 eV off on average (16% of their size). That missed our marks, but beat predicting no change between like cases. The others' mean misses were: HISS 0.36 eV (17%), r²SCAN 0.39 eV (18%). At the Si and Ge of a channel, its barriers counted from H₂ in the gas were on average 0.33 eV too low (21%), and its energies to free an H atom 0.48 eV too high (18%). Some of the measured barriers count from H₂ dissolved in the oxide, which could move that first error by 0.1 eV (6%) either way. Those are all in Si, SiGe, SiC or SiO₂, and no other material's, passivant's or step's energy was checked. r²SCAN's anharmonic X–H stretches were on average 2.6% from 12 measured ones, some of them on free surfaces. That failed our check, as it did no better between like cases than predicting no change. Against 10 measured levels of dangling bonds at Si and SiC under SiO₂, HSE06 was 0.58 eV off on average (28% of the gap). That failed our check, as it did no better between like cases than predicting no change. On Si its +1/0 levels were on average 0.31 eV too low (28%), and its 0/−1 levels 0.13 eV too high (12%). On SiC those of a C adatom over a second-layer C, which may not be the measured centre, were 2.01 eV too high (62%). Against 46 measured levels of main-group defects in bulk crystals, placed in the middle of such stacks' channels, HSE06 gave a value for 43, and was 0.13 eV off on average (7% of the gap). That missed our marks, but beat predicting no change between like cases. Against 24 measured levels of transition metals placed likewise, HSE06 was 0.18 eV off on average (13% of the gap). That passed our check. Against 9 measured levels in insulators, which are less surely assigned, HSE06 gave a value for 7, and was 0.54 eV off on average (8% of the insulator's calculated gap), mostly too low. That missed our marks, but beat predicting no change between like cases. Against 36 measured valence offsets at insulators, HSE06 was 0.73 eV off on average (36% of their size), mostly too low. That missed our marks, but beat predicting no change between like cases. HSE06's isotropic hyperfine couplings were a median of 22% from 9 measured ones. That missed our marks, but beat predicting no change between like cases. A 4×4 k-mesh moved r²SCAN's formation energies of seven defects by up to 0.03 eV (about 1%) in a stack on Si that is 12 Å wide, and a Si vacancy's by 0.18 eV (about 5%) in one of 11 Å. The search for forms had one round unless the method says two, and it can miss a lower one, above all in a glass. After one round, a harder search put some charge over 0.1 eV lower in r²SCAN in 18 of 70 random defects, by 0.55 eV on average (19% of those formation energies) and up to 1.3. After two, a third round did so in 8 of 50 others, by 0.47 eV on average (23% of those formation energies) and up to 1.0. A state with fewer than two unpaired electrons had our DFT code's light search for lower electronic states, and its standard one lowered none of 180 such states. In 139 defects, VASP's r²SCAN levels on the same structures differed by 0.02 eV on average (0.8% of the first layer's HSE06 gap). In 73 cases drawn at random, a wider search from another seed found a passivated form over 0.1 eV lower in r²SCAN for 21, by up to 3.44 eV (74% of its binding energy). In 69 cases, VASP's r²SCAN binding energy on the same structures differed by 0.03 eV on average (0.5%).", "notes": ["Bare: No vacancy was annealed. An ionic glass can close up around an ionised one, so charge +2 may reach lower forms, which would raise its levels. In two bulk cells of amorphous IGZO, anneals gained 0.5 to 0.9 eV, though much of that may have been the glass's own ageing.", "Bare: A level within about 1 eV of an edge of amorphous ZrO₂ may be that of a carrier which the glass traps by itself, beside the defect.", "With the passivant: None of the other charges that were tried gave HSE06 a deep level in that range. This cell can't show a shallow level."], "conventions": "Edges, levels and orbitals count from each functional's own valence edge of amorphous ZrO₂, where that layer comes nearest to the bare defect. A built-in field makes that edge vary with depth, which moves any energy that changes the charge. A binding energy is what it takes to remove the passivant, and a reaction energy is negative where passivation gives energy off. An energy at an edge or at mid-gap has the Fermi level there in amorphous ZrO₂, and each defect in its lowest held charge. Atoms keep their numbers in the clean stack, added ones follow those, and z runs across the layers. Each near atom is at its periodic image nearest the defect, so a bond may cross the cell's edge. An IAO charge is an atom's charge in our DFT code's intrinsic atomic orbitals.", "band_edges_eV": {"HSE06": {"amorphous ZrO₂": {"valence": 0.0, "conduction": 5.06}, "amorphous Al₂O₃": {"valence": -0.04, "conduction": 5.4}}, "HISS": {"amorphous ZrO₂": {"valence": 0.0, "conduction": 5.85}, "amorphous Al₂O₃": {"valence": -0.11, "conduction": 6.39}}, "TASK": {"amorphous ZrO₂": {"valence": 0.0, "conduction": 4.67}, "amorphous Al₂O₃": {"valence": 0.03, "conduction": 6.15}}, "r²SCAN": {"amorphous ZrO₂": {"valence": 0.0, "conduction": 3.99}, "amorphous Al₂O₃": {"valence": 0.05, "conduction": 4.42}}}, "binding_energy_eV": {"against a free F atom": {"with both in charge +1": {"HSE06": 6.33, "HISS": 6.57, "r²SCAN": 6.57}, "at the valence edge": {"HSE06": 1.82, "HISS": 1.47, "r²SCAN": 2.9}, "at mid-gap": {"HSE06": 4.35, "HISS": 4.4, "r²SCAN": 4.9}, "at the conduction edge": {"HSE06": 5.82, "HISS": 6.0, "r²SCAN": 6.36}}}, "reaction_energy_at_mid-gap_eV": {"exchanging atoms with F₂ molecules": {"HSE06": -3.57, "HISS": -3.75, "r²SCAN": -4.05}, "from HF, giving off 1/2 H₂": {"HSE06": -0.67, "HISS": -0.71, "r²SCAN": -1.23}}, "effect on the gap of amorphous ZrO₂": {"bare, it has a deep level in the gap; with the passivant, it has the charge +1 across the gap, as a fixed charge or an ionised donor": ["HSE06", "HISS", "r²SCAN"]}, "lowest_held_charges_as_the_Fermi_level_rises_through_that_gap": {"bare": {"HSE06": ["+2", "+1", "0"], "HISS": ["+2", "+1", "0"], "TASK": ["+2", "+1", "0"], "r²SCAN": ["+2", "+1", "0"]}, "passivated": {"HSE06": ["+1"], "HISS": ["+1"], "r²SCAN": ["+1"]}}, "charge_transition_levels_eV": {"bare": {"+2/+1": {"HSE06": 4.51, "HISS": 5.1, "TASK": 4.01, "r²SCAN": 3.66}, "+1/0": {"HSE06": 4.55, "HISS": 5.28, "TASK": 4.16, "r²SCAN": 3.79}}, "passivated": "No deep level was found."}, "agreement_of_the_functionals": {"spread_of_the_binding_energy_at_mid-gap": "0.55 eV, or 13% of HSE06's binding energy", "all_give_the_reaction_with_the_elements_one_sign": true, "all_give_one_effect_on_the_gap": true}, "bare_at_mid-gap_in_HSE06": [{"charge": "+2", "net_spin_moment_mu_B": 0, "atoms": [{"atom": "Zr15", "bonds_angstrom": {"O103": 1.975, "O179": 1.991, "O44": 2.006, "O221": 2.091, "O226": 2.244, "O66": 2.79}, "iao_charge": 1.62, "iao_charge_in_the_clean_stack": 1.63}, {"atom": "Zr17", "bonds_angstrom": {"O197": 2.002, "O201": 2.012, "O85": 2.07, "O210": 2.109, "O81": 2.243, "O93": 2.767}, "iao_charge": 1.71, "iao_charge_in_the_clean_stack": 1.7}, {"atom": "Zr2", "bonds_angstrom": {"O48": 1.981, "O210": 2.037, "O226": 2.041, "O247": 2.042, "O221": 2.142}, "iao_charge": 1.64, "iao_charge_in_the_clean_stack": 1.62}, {"atom": "Zr40", "bonds_angstrom": {"O90": 1.946, "O104": 2.037, "O89": 2.153, "O179": 2.208, "O47": 2.235, "O226": 2.337, "O111": 2.653}, "iao_charge": 1.61, "iao_charge_in_the_clean_stack": 1.64}, {"atom": "Zr36", "bonds_angstrom": {"O47": 2.044, "O51": 2.069, "O89": 2.09, "O184": 2.105, "O175": 2.11, "O75": 2.226}, "iao_charge": 1.61, "iao_charge_in_the_clean_stack": 1.62}, {"atom": "O237", "bonds_angstrom": {"Zr29": 2.099, "Zr14": 2.25, "Zr9": 2.264}, "bond_angles_degrees": [100.3, 104.9, 135.7], "iao_charge": -0.86, "iao_charge_in_the_clean_stack": -0.89}, {"atom": "O86", "bonds_angstrom": {"Zr25": 2.13, "Zr38": 2.151, "Zr3": 2.272, "Zr37": 2.545}, "bond_angles_degrees": [89.6, 93.7, 94.6, 94.9, 112.6, 151.9], "iao_charge": -0.81, "iao_charge_in_the_clean_stack": -0.86}, {"atom": "Al161", "bonds_angstrom": {"O236": 1.808, "O101": 1.822, "O49": 1.831, "O173": 1.84, "O189": 1.903}, "iao_charge": 1.22, "iao_charge_in_the_clean_stack": 1.18}], "distances_across_the_defect_angstrom": {"Zr15–Zr2": 3.27, "Zr15–Zr40": 3.49, "Zr17–Zr2": 3.79, "Zr2–Zr40": 4.02, "Zr15–Zr17": 4.19, "Zr17–Zr40": 5.08}, "new_bonds_angstrom": {"Zr9–O237": 2.26, "Zr22–O53": 2.47, "Zr40–O111": 2.65}, "broken_bonds_angstrom": {"Zr36–O237": 3.09, "O86–Al161": 2.73}, "largest_move_of_a_host_atom_angstrom": {"within 5 Å": 0.55, "beyond": 0.44}, "localised_orbitals": [{"eV": 5.03, "spin": "both", "filling": 0.0, "share_on_the_near_atoms": 0.47, "largest_shares": {"Zr15": 0.2, "Zr31": 0.04, "Zr17": 0.04, "Zr6": 0.03}}], "included_correction_for_periodic_images_eV": 0.17}], "passivated_in_HSE06": [{"charge": "+1", "net_spin_moment_mu_B": 0, "atoms": [{"atom": "F251", "bonds_angstrom": {"Zr15": 2.129, "Zr17": 2.277}, "bond_angles_degrees": [132.1], "iao_charge": -0.54}, {"atom": "Zr36", "bonds_angstrom": {"O47": 2.044, "O51": 2.059, "O89": 2.074, "O184": 2.108, "O175": 2.113, "O75": 2.236}, "iao_charge": 1.61, "iao_charge_in_the_clean_stack": 1.62}, {"atom": "O237", "bonds_angstrom": {"Zr29": 2.1, "Zr14": 2.238, "Zr9": 2.258}, "bond_angles_degrees": [100.5, 104.1, 138.0], "iao_charge": -0.87, "iao_charge_in_the_clean_stack": -0.89}, {"atom": "O86", "bonds_angstrom": {"Zr25": 2.13, "Zr38": 2.152, "Zr3": 2.306, "Zr37": 2.486}, "bond_angles_degrees": [89.7, 93.0, 94.1, 94.9, 112.7, 152.0], "iao_charge": -0.82, "iao_charge_in_the_clean_stack": -0.86}, {"atom": "Al161", "bonds_angstrom": {"O236": 1.803, "O101": 1.822, "O49": 1.832, "O173": 1.837, "O189": 1.905}, "iao_charge": 1.21, "iao_charge_in_the_clean_stack": 1.18}], "new_bonds_angstrom": {"Zr9–O237": 2.26, "Zr15–F251": 2.13, "Zr17–F251": 2.28}, "broken_bonds_angstrom": {"Zr36–O237": 3.15, "O86–Al161": 2.72}, "largest_move_of_a_host_atom_angstrom": {"within 5 Å": 0.62, "beyond": 0.38}, "included_correction_for_periodic_images_eV": 0.03, "near_atoms_angstrom": {"F251": [0.0, 0.0, 0.0], "Zr15": [0.21, -2.1, 0.26], "Zr17": [-0.53, 1.67, 1.45], "O85": [-1.97, 1.4, -0.08], "O226": [2.07, -1.24, -0.7], "O210": [1.59, 1.56, 1.16], "O179": [-0.34, -1.91, -1.69], "O221": [1.19, -1.31, 1.95], "Zr40": [0.93, -0.47, -2.62], "Zr2": [2.67, -0.14, 0.95], "O66": [-2.43, -1.25, 0.95], "O201": [-0.9, 0.16, 2.83], "O47": [-0.97, 0.71, -2.8], "O93": [0.17, 3.05, -0.33], "O104": [1.72, 1.36, -2.2], "Zr23": [-1.29, 2.49, -1.72], "Zr12": [2.31, 2.65, -0.62], "Zr29": [-3.62, 0.18, -0.17], "O89": [-0.29, -1.47, -4.12], "O237": [-4.1, 0.21, -2.22], "Zr36": [-1.88, -0.16, -4.41], "O51": [-2.75, -1.88, -3.68], "Zr14": [-4.52, -1.96, -2.58], "O175": [-2.06, 1.73, -5.33], "Zr9": [-5.15, 2.19, -2.5], "O184": [-0.83, -0.22, -6.24], "O75": [-3.58, -0.35, -5.85], "Zr37": [0.96, 0.53, -6.89], "Zr3": [-2.39, 0.89, -7.24], "O86": [-0.71, 0.33, -8.72], "O236": [2.27, 0.4, -8.7], "O49": [1.83, -1.96, -9.65], "Zr38": [-0.9, 2.14, -9.86], "Zr25": [-2.02, -0.8, -9.95], "Al161": [1.5, -0.25, -10.2], "O189": [1.12, 1.56, -10.66], "O101": [-0.01, -0.93, -10.94], "O173": [2.33, -0.39, 11.73]}}], "higher_forms_with_the_passivant": {"charge +1": {"r²SCAN": [{"eV_higher": 0.08, "net_spin_moment_mu_B": 0, "new_bonds_angstrom": {"Zr15–F251": 2.15, "Zr17–F251": 2.26}}]}}, "charges_tried_and_not_held_with_the_passivant": {"HSE06": {"0": "an electron lay in the stack's own empty states, wholly or in part"}, "r²SCAN": {"+3": "a hole lay in the stack's own filled states, wholly or in part", "+2": "the charge or a change of bonds went elsewhere in the stack", "0": "an electron lay in the stack's own empty states, wholly or in part", "−1": "an electron lay in the stack's own empty states, wholly or in part"}}, "run_times": ["r²SCAN relaxation in our DFT code, 11 runs (249 to 250 atoms): 46 to 630 s each on 16 vCPUs (AMD EPYC, Intel Xeon).", "search of the defect's forms with the learned potential PET-MAD, 4 runs (249 to 250 atoms): 153 to 327 s each on 16 vCPUs (AMD EPYC, Intel Xeon).", "r²SCAN single point with a search for lower states in our DFT code, 4 runs (249 to 250 atoms): 138 to 730 s each on 16 vCPUs (AMD EPYC, Intel Xeon, Intel Xeon 6975P-C).", "r²SCAN rough single points on the proposed forms in our DFT code, 6 runs (249 to 250 atoms): 28 to 156 s each on 16 vCPUs (AMD EPYC 9755, Intel Xeon, Intel Xeon 6975P-C).", "relaxations with a learned potential, and not DFT, 8 runs (249 to 250 atoms): 5 to 16 s each on one shared H100.", "HSE06 relaxation in our DFT code, 6 runs (249 to 250 atoms): 357 to 2,617 s each on 16 vCPUs (AMD EPYC, AMD EPYC 9755, Intel Xeon).", "HSE06 single point with a search for lower states in our DFT code (250 atoms): 613 s on 32 vCPUs (AMD EPYC).", "HSE06 single point with a search for lower states in our DFT code, 4 runs (249 to 250 atoms): 37 to 51 s each on one H100.", "HISS single point with a search for lower states in our DFT code, 4 runs (249 to 250 atoms): 64 to 113 s each on one H100.", "HISS single point with a search for lower states in our DFT code (250 atoms): 638 s on 32 vCPUs (AMD EPYC).", "TASK single point with a search for lower states in our DFT code, 3 runs (249 atoms): 17 to 25 s each on one H100.", "TASK single point with a search for lower states in our DFT code (250 atoms): 159 s on 16 vCPUs (AMD EPYC).", "r²SCAN relaxation in our DFT code, 9 runs (250 atoms): 10 to 27 s each on one H100.", "r²SCAN single point with a search for lower states in our DFT code (250 atoms): 15 s on one H100.", "HSE06 relaxation in our DFT code, 2 runs (250 atoms): 18 to 38 s each on one H100."]}